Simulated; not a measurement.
{"formula": "La4Ga2N", "space_group": "C2/m", "property": "electric field gradients and quadrupole couplings", "method": {"name": "r²SCAN", "program": "dft", "known_error": "These runs use the DFT code's usual PAW data, as the ground state did."}, "notes": ["The gradients are for atoms at rest. Vzz is the tensor's principal value of largest size. A coupling is the size of eQVzz/h, for the isotope's tabulated quadrupole moment Q (Stone, IAEA, INDC(NDS)-0833, 2021). A site's number counts its element's sites in the structure's order.", "The gradients are those of the magnetic state, whose order, uneven filling of the orbitals or slight distortion can give a site a gradient or an asymmetry that the structure's symmetry forbids. Where it makes a site's atoms differ, the largest is given. An NQR line leaves out the hyperfine field of that order, which would split it."], "caution": "Some of these results are doubtful; see the notes after them.", "values": {"sites": {"La1": {"Vzz_1e21_V_per_m2": -14.8, "asymmetry": 0.24, "isotope": "139La", "quadrupole_coupling_size_MHz": 73.8, "highest_NQR_line_MHz": 15.7}, "La2": {"Vzz_1e21_V_per_m2": 14.7, "asymmetry": 0.1, "isotope": "139La", "quadrupole_coupling_size_MHz": 73.0, "highest_NQR_line_MHz": 15.6}, "Ga": {"Vzz_1e21_V_per_m2": 6.34, "asymmetry": 0.29, "Vzz_axis": "along b", "isotope": "69Ga", "quadrupole_coupling_size_MHz": 26.2, "highest_NQR_line_MHz": 13.3}, "N": {"Vzz_1e21_V_per_m2": 0.21, "asymmetry": 0.81, "isotope": "14N", "quadrupole_coupling_size_MHz": 0.102, "highest_NQR_line_MHz": 0.097}}}, "structure": {"cell": {"a": 13.074, "b": 3.91, "c": 8.958, "beta": 125.59}, "sites": [["La", "4i", 0.0856, 0, 0.343], ["La", "4i", 0.3473, 0, 0.9306], ["Ga", "4i", 0.3859, 0, 0.3391], ["N", "2a", 0, 0, 0]], "relaxed_in": "r²SCAN", "starting_structure": "a calculated one from the Alexandria database"}, "ground_state": {"method": "r²SCAN", "program": "dft", "energy_above_hull_meV_per_atom": 59, "magnetic_order": "antiferromagnetic"}, "notes_on_the_results": {"notes": ["At La1, La2 and N, a coarser mesh of k-points may change the gradient by up to a quarter, or by 0.04 × 10²¹ V/m² where it is small.", "Where the asymmetry is near 1, Vzz's sign and axis say little.", "The remaining notes are on the crystal's structure and ground state.", "Only some starts reach its moments, and DFT often gives such a metal moments that the real one lacks, so this one's may not be real."]}, "run_times": {"this_property": ["r²SCAN single point with electric field gradients (14 atoms, 560 k-points, spin-polarised): 6.7 min on 16 vCPUs (Intel Xeon).", "r²SCAN single point with electric field gradients on a coarser k-mesh as a check (14 atoms, 252 k-points, spin-polarised): 3.5 min on 16 vCPUs (Intel Xeon).", "Together these used 2.7 vCPU-hours."]}}